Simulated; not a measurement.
{"formula": "LiCr(PO4)F", "space_group": "P-1", "property": "band gap", "method": {"name": "HSE06, without phonons or spin–orbit coupling", "program": "dft", "known_error": "In our tests on 44 magnetic insulators of 3d metals, HSE06 missed the measured gap, mostly an edge of absorption, by 0.7 eV on average, and was usually too wide."}, "notes": ["The least direct gap is taken within one spin.", "Excitations within a partly filled d shell can absorb light far below this gap.", "Coordinates of k are in the reciprocal axes of the conventional cell.", "The remaining notes are on the crystal's structure and ground state.", "r²SCAN+U can choose the wrong magnetic order, or give one to a crystal that really has none."], "caution": "The crystal's structure or ground state is in some doubt; see the notes after the results.", "structure": {"cell": {"a": 5.122, "b": 5.272, "c": 7.129, "alpha": 106.96, "beta": 108.29, "gamma": 98.35}, "sites": [["Li", "2i", 0.2708, 0.6165, 0.195], ["Cr", "1a", 0, 0, 0], ["Cr", "1b", 0, 0, 0.5], ["P", "2i", 0.3215, 0.6422, 0.7612], ["O", "2i", 0.1151, 0.6628, 0.8827], ["O", "2i", 0.2541, 0.7859, 0.6022], ["O", "2i", 0.3098, 0.3385, 0.6563], ["O", "2i", 0.3702, 0.2399, 0.0767], ["F", "2i", 0.1272, 0.9349, 0.2639]], "relaxed_in": "r²SCAN+U (U = 1 eV on Cr)", "starting_structure": "a calculated one from the Materials Project"}, "values": {"band_gap_eV": 4.2, "gap_type": "indirect", "valence_top_at": "zone-boundary point k = (0.5, −0.5, 0)", "conduction_bottom_at": "Γ", "least_direct_gap_eV": 4.25, "least_direct_gap_at": "zone-boundary point k = (0.5, −0.5, 0)", "sizes_of_the_largest_moments_within_atomic_spheres_μB": {"Cr": 2.45}}, "ground_state": {"method": "r²SCAN+U", "program": "dft", "energy_above_hull_meV_per_atom": 0, "band_gap_eV": 2.63, "magnetic_order": "ferromagnetic", "kind_of_order_is_decided_in_this_method": false}, "notes_on_the_results": {"notes": ["Both edges belong to the majority spin.", "The remaining notes are on the crystal's structure and ground state.", "The magnetic order is undecided, since the lowest states are too close to rank with confidence.", "The gap depends on the order: in r²SCAN+U and on the same k-points, another state, with opposed spins and no net moment, has a gap that is 0.26 eV wider."]}, "run_times": {"this_property": ["HSE06 single point with band energies (16 atoms, 45 k-points, bands at 10 k-points, spin-polarised): 24 s on 16 vCPUs (AMD EPYC)."]}}